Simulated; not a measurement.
{"formula": "Ba8Bi5At", "space_group": "I-4", "property": "electric field gradients and quadrupole couplings", "method": {"name": "r²SCAN+rVV10", "program": "dft", "known_error": "In our tests on 74 crystals, 83 quadrupole couplings of various elements lay typically 10% from the measured ones, and within 25% four times in five, though small ones can be far off."}, "notes": ["The gradients are for atoms at rest. Vzz is the tensor's principal value of largest size. A coupling is the size of eQVzz/h, for the isotope's tabulated quadrupole moment Q (Stone, IAEA, INDC(NDS)-0833, 2021, and for Bi arXiv:2503.19488). A site's number counts its element's sites in the structure's order. The gradients are calculated with harder PAW data than usual, which can change the gradients at elements other than Bi by about a tenth.", "Spin–orbit coupling is left out, which can move the gradients at and beside Bi and At. In our tests it moved some heavy elements' by next to nothing, and Bi's in Bi₂Se₃ by over half.", "The remaining notes are on the crystal's structure and ground state.", "Nearly all the compounds of At from which the hull is built are copies of like elements' compounds, so a missing competing phase is likelier than usual.", "Spin–orbit coupling, left out unless a result names it, is strong in At. In our r²SCAN tests it raised four astatides' formation energies by 0.2 eV per At atom, lowered KAtF₄'s by as much, and narrowed the astatides' gaps by up to 0.9 eV.", "The ground state's two gaps alone don't show whether spin–orbit coupling has inverted the bands.", "Without spin–orbit coupling, the gap in r²SCAN+rVV10 of a compound of Pb, Bi or Po can be far wider than the real one, as it is in PbTe and Bi₂Te₃.", "With spin–orbit coupling a gap in r²SCAN+rVV10 is usually too narrow, unless the bands are inverted, so it needn't be nearer the real one than the gap without."], "caution": "Some of these results are doubtful; see the notes after them.", "values": {"sites": {"Ba1": {"Vzz_1e21_V_per_m2": 6.51, "asymmetry": 0.35, "isotope": "137Ba", "quadrupole_coupling_size_MHz": 37.2, "highest_NQR_line_MHz": 19.0}, "Ba2": {"Vzz_1e21_V_per_m2": 8.37, "asymmetry": 0.91, "isotope": "137Ba", "quadrupole_coupling_size_MHz": 47.8, "highest_NQR_line_MHz": 27.0}, "Bi1": {"Vzz_1e21_V_per_m2": 14.3, "asymmetry": 0.0, "Vzz_axis": "along c", "isotope": "209Bi", "quadrupole_coupling_size_MHz": 146, "highest_NQR_line_MHz": 24.3}, "Bi2": {"Vzz_1e21_V_per_m2": 13.6, "asymmetry": 0.83, "Vzz_axis": "at 90° to its shortest bond (to Ba)", "isotope": "209Bi", "quadrupole_coupling_size_MHz": 138, "highest_NQR_line_MHz": 21.7}, "At": {"Vzz_1e21_V_per_m2": 5.67, "asymmetry": 0.0}}}, "structure": {"cell": {"a": 10.651, "c": 10.618}, "sites": [["Ba", "8g", 0.0727, 0.315, 0.9353], ["Ba", "8g", 0.077, 0.1658, 0.3038], ["Bi", "2a", 0, 0, 0], ["Bi", "8g", 0.1309, 0.2481, 0.6202], ["At", "2c", 0, 0.5, 0.25]], "relaxed_in": "r²SCAN+rVV10", "starting_structure": "a guess, made by putting other elements into another crystal's structure, with its cell estimated from like compounds, by learned potentials and a fit to DFT's volumes"}, "ground_state": {"method": "r²SCAN+rVV10", "program": "dft", "energy_above_hull_meV_per_atom": 0, "magnetic_order": "none"}, "notes_on_the_results": {"notes": ["By Löwdin's projections, Bi1's p orbital along the axis of Vzz holds 1.29 electrons, and the two across it 1.32 each on average; Bi2's p orbital along the axis of Vzz holds 1.31 electrons, and the two across it 1.32 each on average. These counts move charge from anions to cations, so they compare only between sites with like neighbours, and to about 0.03 electron. In our tests an imbalance of under 0.2 electron followed the gradient poorly.", "Where the asymmetry is near 1, Vzz's sign and axis say little."]}, "run_times": {"this_property": ["r²SCAN+rVV10 single point with electric field gradients (14 atoms, 4×4×4 k-mesh, 800 eV cutoff): 36 s on 16 vCPUs (Intel Xeon).", "r²SCAN+rVV10 single point (14 atoms, 4×4×4 k-mesh): 2.1 min on 4 vCPUs (Intel Xeon).", "Together these used 18 vCPU-minutes."]}}